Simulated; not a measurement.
{"formula": "Ba3(PO4)2", "space_group": "R-3m", "property": "point defect", "of": {"defect": "interstitial Li"}, "method": {"name": "r²SCAN supercell at one k-point, searched from several starting structures in PBEsol, relaxed in VASP, given its energies by single points in our DFT code, corrected for its size, and set against HSE06's band edges", "program": "VASP 6.6.1 for the supercells' structures, with our DFT code for their energies, our DFT code for the band edges and the permittivity, and pydefect 0.10.1 for the correction", "known_error": "This sort of defect wasn't checked systematically, but donors' levels deeper than 0.1 eV were 0.4 eV from measured ones on average, and anion vacancies' 0.6 eV; formation energies were 0.5 eV off for Schottky and Frenkel pairs, nearly all in halides, and a like calculation of neutral oxygen vacancies was 0.8 eV off. All those tests but the oxygen vacancies' had VASP's energies for the supercells, and not our DFT code's. The cells weren't relaxed again in our DFT code, which would usually change the energies only slightly. A capture's relaxation and emission peak are more sensitive to that."}, "notes": ["Only its likeliest places were calculated, so a lower one may have been missed. Only the nearest neighbours are listed, so longer bonds may be left out. HSE06 often makes so wide a gap too narrow, by a few tenths of an eV or, in the widest, by over 2 eV, so levels may lie further from one edge or both than is given, and one just inside the true gap may be missed. The edges' error also passes into the formation energies of charged states, and of those with a shallow or localised carrier.", "The remaining notes are on the crystal's structure and ground state.", "The gap in r²SCAN is typically 20 to 30% too narrow, by our tests."], "caution": "Some of these results are doubtful; see the notes after them.", "structure": {"cell": {"a": 5.613, "c": 21.063}, "sites": [["Ba", "3a", 0, 0, 0], ["Ba", "6c", 0, 0, 0.2088], ["P", "6c", 0, 0, 0.4075], ["O", "6c", 0, 0, 0.3345], ["O", "18h", 0.1501, 0.8499, 0.5674]], "relaxed_in": "r²SCAN", "starting_structure": "a measured one from the Crystallography Open Database"}, "values": {"host_band_gap_eV": 7.0, "stable_charges": [1, 0], "further_charges_may_be_stable": true, "transition_levels": [{"charges": "+1/0", "above_valence_band_eV": 6.24, "below_conduction_band_eV": 0.76, "kind": "electron localised at the defect"}], "formation_energy_with_fermi_level_at_valence_band_top_eV": {"+1": -3.07, "0": 3.17}, "formation_energy_with_fermi_level_in_mid_gap_eV": 0.43, "growth_for_these_energies": {"favours_the_defect": "most", "chemical_potentials_from_elements_at_0_K_eV": {"Li": -0.81}, "in_equilibrium_with": ["solid Ba₅P₄ from the Materials Project", "solid Li₂O from the Materials Project", "solid Ba₄P₂O from the Materials Project"]}, "unpaired_electrons": {"+1": 0, "0": 1}, "capture_of_a_carrier": {"charge_before": 0, "captures": "hole", "zero_phonon_line_eV": 6.24, "relaxation_energy_eV": 0.71, "mean_phonon_energy_meV": 51, "huang_rhys_factor": 13.8, "classical_barrier_to_nonradiative_capture_eV": 10.79, "emission_peak_if_radiative_eV": 5.53, "emission_width_at_300_K_eV": 0.52}}, "ground_state": {"method": "r²SCAN", "program": "our DFT code", "energy_above_hull_meV_per_atom": 0, "magnetic_order": "none"}, "notes_on_the_results": {"notes": ["Charges from +1 to −1 were calculated, in a supercell of 52 atoms whose images lie 9.6 Å apart. There, at one mean-value k-point, away from Γ, VASP relaxed a range of defect structures with PBEsol, and then, with r²SCAN, the best at each charge that the defect held. A relaxation stops, often at its first step in the second functional, once it is predicted to gain under 4 meV more in the first or 8 meV in the second, and that gain is counted. One that runs out of steps may have up to 50 meV left. The size correction (after Kumagai and Oba) uses a static permittivity of 9.8 to 15.7 by axis.", "Aligned by the mean electrostatic potential, HSE06's valence-band top lies 0.82 eV below r²SCAN's, and its conduction-band bottom 0.28 eV above r²SCAN's, whose gap is 5.90 eV with the supercell's settings. Unless it is said below, a deep level stays put while those edges move, so its depth changes by that edge's shift.", "The formation energies and levels are from single points in our DFT code with r²SCAN, at the same k-point, on the structures that VASP relaxed: the perfect cell's and the defect's at charges of +1, 0 and −1, and also as the trapped electron distorts it. The elements' energies are our DFT code's too, as the chemical potentials are. The structures, the spins, the orbitals that decide which states count and the relaxation that follows a capture are VASP's. So are r²SCAN's own gap and band edges above, and the energy by which the perfect crystal traps a carrier, which therefore compares only roughly with the energies here. The further structures were compared by VASP's energies too.", "At the level (+1/0) the electron is localised on a pair of Ba that were 3.68 Å apart. Its energy is taken from the orbital that it fills, in the distorted cell with that orbital empty, since r²SCAN would spread it out, and moves with the conduction-band bottom from r²SCAN to HSE06.", "At a charge of +1, it has 4 O at 1.86 to 2.04 Å. At a charge of −1, it has 2 O at 1.83 to 1.94 Å. At a charge of 0 the defect has the localised electron. It is shared by two Ba, which close from 3.68 to 3.51 Å and hold 42% and 26% of its orbital.", "From its element at 0 K, whatever else that would form, it costs 0.81 eV less.", "At a charge of 0 the defect can capture a hole from the valence-band top, which frees 6.24 eV. The atoms then move, and give 0.71 eV to phonons, so the emission peaks at 5.53 eV. Of that relaxation, 0.44 eV is the correction for the cell's size, mostly for the ions' polarisation beyond it. The motion and its forces are only those within the cell. By the forces that set off that motion, the phonons' mean energy is 51 meV, and so the Huang–Rhys factor is 14. That makes the band 0.45 eV wide at half its height in the cold, and 0.52 eV at 300 K. The two states' parabolas cross 10.8 eV up, which is the classical barrier to capture without light. Any error in HSE06's gap passes into these energies. Stiff modes rule the phonons' mean energy, so the Huang–Rhys factor is a lower bound. The hole is taken from its band's edge, though by this method it first traps itself in this crystal, by 0.87 eV, which would lower the zero-phonon line by as much. In our tests in GaN, this method's emission peaks were 0.15 to 0.9 eV too low.", "At a charge of −1 the defect has more electrons than its kind usually holds. The extra electrons may be trapped on the host's atoms beside it, and no run shows whether they would be lower if trapped far away. The best structure at a charge of +1 came from the search for a trapped electron, one of whose distortions stays when the electron is taken out. That search was then made again. Each of those new best structures, as PBEsol had it, was also relaxed at the charges beside its own, which gave no clearly lower state in which the defect holds its charge. Such a structure was kept in place of the first search's only if r²SCAN put it over 0.05 eV lower, both with and without the size correction and the band edges' moves. As a check, the structure that traps the electron was relaxed in r²SCAN without it, at a charge of +1. It ended level with the state that is counted.", "A charge more negative than 0 would be unusual for this defect, and isn't counted. By this method an electron also traps itself in the perfect crystal, by 0.43 eV, so no more than the rest of its depth binds it to the defect. Whether a charge more negative than 0 is stable isn't known, since that turns on an energy that this method can't give.", "These numbers aren't settled, and are only for information. With the Fermi level at the valence-band top, the formation energy came out at 9.75 eV at a charge of −1. Counted from the valence-band top, the runs put the level (0/−1) at 6.58 eV.", "O₂ is taken as no richer than at 1000 K and 1 bar, and all else is at 0 K. With the Fermi level less than 3.07 eV above the valence-band top its energy is below zero, so it would form until it had pushed the Fermi level back."]}, "run_times": {"this_property": ["Our DFT code, r²SCAN single point, 6 runs: from 9 s (13 atoms, 4×4×4 k-mesh) to 19 s (53 atoms, 1 k-point, charged cell) on 4 vCPUs, summing to 84 s.", "Our DFT code, HSE06 single point with band energies (13 atoms, 36 k-points, bands at 4 k-points): 43 s on 16 vCPUs (AMD EPYC).", "Our DFT code, r²SCAN single point with band energies, 2 runs (13 atoms, 108 k-points): 7 s (bands at 4 k-points) and 10 s (bands at 14 k-points) on 4 vCPUs.", "Our DFT code, r²SCAN DFPT Γ-point phonons, permittivity and Born charges with their ground state (13 atoms, 4×4×4 k-mesh, further k-points of its own for the field's response): 19 s on 16 vCPUs (AMD EPYC).", "pydefect, finite-size charge corrections, 26 runs: 2 to 4 s each on 4 vCPUs, summing to 72 s.", "Its runs, timed or not, include those on the perfect crystal, and any on an element, but not those behind its hull of competing phases."]}}